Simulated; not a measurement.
{"property": "core-level binding energies and their shifts (XPS)", "surface": "bare RuAl(110)", "species": "C4F6 (hexafluorobutadiene), after a reaction on the surface. It is split into 3 × F (bonded to the surface's Al and Ru) and C4F3 (bonded to the surface's Al and Ru). Within the adsorbate 3 C–F bonds opened.", "structure_from": "r²SCAN+rVV10 in our DFT code relaxed it, after a search with a learned potential. That search was for the whole adsorbate and met this product on the way, so other products may lie lower, and the barrier to it wasn't calculated. In that functional it lies at -6.18 eV from the clean slab and the free adsorbate.", "series": ["Core levels of the products of the adsorption of the fluorocarbons on bare RuAl(110), changing the carbon frame", "Core levels of the products of the adsorption of C4F6 on bare silicides and aluminides, changing the compound"], "slab": "The slab was cut from the bulk crystal, with 4 atomic layers. The lowest 2 are held at the bulk's places. Here its cell has 32 Ru, 32 Al, 6 F and 4 C in all, on 1.00 nm², which makes 1.00 of the added species per nm².", "definition": "A binding energy is the energy that takes one electron out of that atom's core shell, with the other electrons relaxed and the nuclei held, as in the main line of an X-ray photoelectron spectrum (XPS). It counts from the Fermi level. For a shift from a gas, the clean face's work function is added. A shift is this line less the other, so that a positive one is a higher binding energy. Its initial-state part is the change in the depth of the shell's Kohn–Sham level without a hole, and its final-state part is the rest, which is negative where the hole is better screened. Satellites, multiplets and vibrations are left out.", "method": "Plane-wave PAW DFT in VASP 6.6.1, in r²SCAN, RPBE and PBEsol, all on that one structure, with a cutoff of 450 eV, real-space projectors, Gaussian smearing of 0.15 eV, a Γ-centred 3×3 mesh, and the Coulomb kernel cut off across the vacuum. The PAW files are Ru, Al_GW, F and C. Each energy is the difference of two self-consistent total energies, with and without the hole (ΔSCF). The hole is spherical and has no spin, and the rest of the core is frozen. The runs have no spin. The electron goes to the Fermi level. Our own classical correction, for a charge and its mirror image with the calculated dipole, takes out the repulsion of the hole's periodic images. Charges are Bader's, from critic2, and count the hole's own. They're only a rough guide to a shift, since a hole makes its atom's basin swell, and the border between two atoms of one element moves easily. So a species' gain of Bader electrons overstates what the hole draws from the slab, most of all where its atom is bonded to the surface. A bond here is a distance within about 0.4 Å of the sum of two covalent radii.", "scale": "The calculation gives only differences, so each functional is made to match one measured line of each element, which no shift depends on: F 1s at 694.31 eV in HF gas (as given by Beach, 1985); C 1s at 290.84 eV in CH4 gas (as given by Wang and Chong, 2025); Ru 3d5/2 at 280 eV from the Fermi level in ruthenium (as given by the X-Ray Data Booklet); Al 2p3/2 at 72.7 eV from the Fermi level in aluminium (as given by Preobrajenski et al., 2021).", "known_errors": "Our lab check was on faces of metals, clean and with atoms or small molecules. r²SCAN missed 19 measured shifts of the substrate's own top atoms by 0.07 eV on average, or 20% of their mean size (RPBE by 0.06 eV and PBEsol by 0.06 eV), and by 0.1 at most, and had the right sign in 15 of the 15 of 0.2 eV or more. It missed 34 binding energies by 0.20 eV on average, or 0.05% (RPBE by 0.26 eV and PBEsol by 0.27 eV), and by 0.7 at most. In a change of those from one species or surface to another it missed by 0.29 eV, or 23% of the changes' mean size. That met our own marks. It had no case like this one, with such a species on this sort of substrate, so these values' errors may be larger. The scale of Ru and Al is set in a metallic crystal, and carries over to other materials less well. On such scales r²SCAN's binding energies of gases were off from measurements by -0.1 to +0.1 eV for Sn, -1.2 to -0.3 eV for Ti, -1.1 to -0.3 eV for Cr, +0.3 to +0.4 eV for Fe and +0.2 to +0.9 eV for Co (at most 0.3%), and no other element was tested. A distance between such a line and another element's has that error too, and shifts between like compounds should be surer. On the molecules by which we chose the PAW files, r²SCAN's shifts differed on average from those of all-electron PySCF, whose whole core relaxes, by 0.03 eV for F (3%; 8 molecules; 0.01 eV in the final-state part alone), 0.05 eV for C (1%; 10 molecules; 0.03 eV in the final-state part alone), 0.34 eV for Ru (5%; 3 molecules; 0.07 eV in the final-state part alone) and 0.15 eV for Al (6%; 6 molecules; 0.09 eV in the final-state part alone). In tests on Al, Cu or Ru, a line moved by 0.02 eV on average and 0.07 at most with the holes twice as far apart, at the same coverage (6 holes, in PBEsol); by 0.01 eV on average and 0.02 at most with a finer k-mesh (6 holes, in PBEsol); by 0.04 eV on average and 0.14 at most with a cutoff of 600 eV and exact projectors (6 holes, in r²SCAN). At the top of a tall species the holes' distance moved one by 0.11 eV. No thicker slab of a metal was tested. No shift of a surface species from a free molecule was checked against measurements, and such a one also has the error of the face's vacuum level. The lines are for this coverage, and include the field of the species in the other cells. In three PBEsol tests outside metals, a quarter of the coverage moved a line by 0.14 to 0.37 eV, or 14 to 27% of the species' change to the vacuum level. A line also depends on its structure: bonds 0.02 Å shorter moved one molecule's Hf 4f by 0.22 eV.", "not_calculated": "The lines of 3 further sorts of atom in or beside the species.", "substrate": {"about": "Its own lines are of a hole in a supercell of 128 atoms of the bulk crystal, at the slab's calculated lattice. The scales' crystals have lattices of their own, so even a pure metal's line can differ a little from the one that sets its scale.", "binding_energy_eV": {"Ru 3d5/2": {"r²SCAN": 278.67, "RPBE": 278.71, "PBEsol": 278.68}, "Al 2p3/2": {"r²SCAN": 71.62, "RPBE": 71.71, "PBEsol": 71.67}}, "clean_face's_work_function_eV": {"r²SCAN": 4.75, "RPBE": 4.58, "PBEsol": 4.8}, "work_function_with_the_species_in_r²SCAN_eV": 5.19}, "lines": [{"line": "F 1s", "atom": "F1", "which_is": "F, bonded to Al and Ru of the surface", "atoms_like_it_with_itself": 3, "bond_lengths_ang": {"surface Al": [1.8], "surface Ru": [2.24]}, "height_over_the_clean_face's_outermost_heavy_atom_ang": 1.5, "binding_energy_eV": {"r²SCAN": 684.22, "RPBE": 684.15, "PBEsol": 684.26}, "shifts": [{"from": "free C4F6's F bonded to C (the mean of 4 such atoms, at 694.78 eV in r²SCAN)", "eV": {"r²SCAN": -5.81, "RPBE": -5.84, "PBEsol": -5.7}, "initial-state_part_in_r²SCAN_eV": -2.24, "final-state_part_in_r²SCAN_eV": -3.57}], "in_r²SCAN": {"bader_charge_without_and_with_the_hole_e": [-0.83, -0.1], "species'_gain_of_bader_electrons_with_the_hole": 0.38, "range_of_the_like_atoms'_initial-state_shifts_from_this_one_eV": [-0.29, 0.1], "correction_for_the_hole's_images_already_included_eV": -0.01}}, {"line": "C 1s", "atom": "C2", "which_is": "C in C4F3, bonded to C, and to 2 Ru and Al of the surface", "atoms_like_it_with_itself": 1, "bond_lengths_ang": {"C": [1.4], "surface Ru": [1.88, 2.12], "surface Al": [2.13]}, "height_over_the_clean_face's_outermost_heavy_atom_ang": 1.3, "binding_energy_eV": {"r²SCAN": 283.26, "RPBE": 283.34, "PBEsol": 283.55}, "shifts": [{"from": "free C4F6's C bonded to 2 F and C", "eV": {"r²SCAN": -8.09, "RPBE": -7.8, "PBEsol": -7.62}, "initial-state_part_in_r²SCAN_eV": -3.94, "final-state_part_in_r²SCAN_eV": -4.15}], "in_r²SCAN": {"bader_charge_without_and_with_the_hole_e": [-0.62, -1.23], "species'_gain_of_bader_electrons_with_the_hole": 1.07, "correction_for_the_hole's_images_already_included_eV": 0.0}}, {"line": "C 1s", "atom": "C3", "which_is": "C in C4F3, bonded to 2 C, and to Ru of the surface", "atoms_like_it_with_itself": 1, "bond_lengths_ang": {"C": [1.33, 1.43], "surface Ru": [2.15]}, "height_over_the_clean_face's_outermost_heavy_atom_ang": 1.9, "binding_energy_eV": {"r²SCAN": 284.29, "RPBE": 284.27, "PBEsol": 284.44}, "shifts": [{"from": "free C4F6's C bonded to 2 C and F", "eV": {"r²SCAN": -5.13, "RPBE": -5.0, "PBEsol": -4.86}, "initial-state_part_in_r²SCAN_eV": -1.79, "final-state_part_in_r²SCAN_eV": -3.34}], "in_r²SCAN": {"bader_charge_without_and_with_the_hole_e": [-0.19, -1.31], "species'_gain_of_bader_electrons_with_the_hole": 0.77, "correction_for_the_hole's_images_already_included_eV": -0.01}}, {"line": "C 1s", "atom": "C4", "which_is": "C in C4F3, bonded to F and 2 C, and to Ru of the surface", "atoms_like_it_with_itself": 1, "bond_lengths_ang": {"F": [1.34], "C": [1.4, 1.43], "surface Ru": [2.16]}, "height_over_the_clean_face's_outermost_heavy_atom_ang": 2.2, "binding_energy_eV": {"r²SCAN": 286.35, "RPBE": 286.28, "PBEsol": 286.44}, "shifts": [{"from": "free C4F6's C bonded to 2 C and F", "eV": {"r²SCAN": -3.06, "RPBE": -2.99, "PBEsol": -2.86}, "initial-state_part_in_r²SCAN_eV": 0.42, "final-state_part_in_r²SCAN_eV": -3.48}], "in_r²SCAN": {"bader_charge_without_and_with_the_hole_e": [0.52, -0.58], "species'_gain_of_bader_electrons_with_the_hole": 0.93, "correction_for_the_hole's_images_already_included_eV": 0.0}}, {"line": "F 1s", "atom": "F5", "which_is": "F in C4F3, bonded to C", "atoms_like_it_with_itself": 1, "bond_lengths_ang": {"C": [1.34]}, "height_over_the_clean_face's_outermost_heavy_atom_ang": 3.3, "binding_energy_eV": {"r²SCAN": 686.21, "RPBE": 686.21, "PBEsol": 686.26}, "shifts": [{"from": "free C4F6's F bonded to C (the mean of 2 such atoms, at 693.71 eV in r²SCAN)", "eV": {"r²SCAN": -2.76, "RPBE": -2.72, "PBEsol": -2.64}, "initial-state_part_in_r²SCAN_eV": -0.15, "final-state_part_in_r²SCAN_eV": -2.61}], "in_r²SCAN": {"bader_charge_without_and_with_the_hole_e": [-0.65, 0.03], "species'_gain_of_bader_electrons_with_the_hole": 0.76, "correction_for_the_hole's_images_already_included_eV": -0.07}}, {"line": "F 1s", "atom": "F6", "which_is": "F in C4F3, bonded to C", "atoms_like_it_with_itself": 2, "bond_lengths_ang": {"C": [1.31]}, "height_over_the_clean_face's_outermost_heavy_atom_ang": 3.9, "binding_energy_eV": {"r²SCAN": 687.48, "RPBE": 687.45, "PBEsol": 687.5}, "shifts": [{"from": "free C4F6's F bonded to C (the mean of 4 such atoms, at 694.78 eV in r²SCAN)", "eV": {"r²SCAN": -2.55, "RPBE": -2.53, "PBEsol": -2.46}, "initial-state_part_in_r²SCAN_eV": -0.24, "final-state_part_in_r²SCAN_eV": -2.31}], "in_r²SCAN": {"bader_charge_without_and_with_the_hole_e": [-0.64, 0.05], "species'_gain_of_bader_electrons_with_the_hole": 0.68, "range_of_the_like_atoms'_initial-state_shifts_from_this_one_eV": [0.0, 0.3], "correction_for_the_hole's_images_already_included_eV": -0.13}}, {"line": "C 1s", "atom": "C7", "which_is": "C in C4F3, bonded to 2 F and C", "atoms_like_it_with_itself": 1, "bond_lengths_ang": {"F": [1.31, 1.33], "C": [1.33]}, "height_over_the_clean_face's_outermost_heavy_atom_ang": 2.7, "binding_energy_eV": {"r²SCAN": 288.07, "RPBE": 287.89, "PBEsol": 288.04}, "shifts": [{"from": "free C4F6's C bonded to 2 F and C", "eV": {"r²SCAN": -3.28, "RPBE": -3.24, "PBEsol": -3.12}, "initial-state_part_in_r²SCAN_eV": 0.02, "final-state_part_in_r²SCAN_eV": -3.3}], "in_r²SCAN": {"bader_charge_without_and_with_the_hole_e": [1.05, 0.18], "species'_gain_of_bader_electrons_with_the_hole": 0.86, "correction_for_the_hole's_images_already_included_eV": -0.01}}, {"line": "Ru 3d5/2", "atom": "Ru8", "which_is": "surface Ru bonded to 6 Al and 4 Ru, and to 3 C of the species", "atoms_like_it_with_itself": 1, "bond_lengths_ang": {"Al": [2.5, 2.6, 2.62, 2.65, 2.67, 2.72], "Ru": [2.95, 3.0, 3.07, 3.09], "species C": [2.12, 2.15, 2.16]}, "height_over_the_clean_face's_outermost_heavy_atom_ang": 0.1, "binding_energy_eV": {"r²SCAN": 279.54, "RPBE": 279.53, "PBEsol": 279.49}, "shifts": [{"from": "the substrate's own line", "eV": {"r²SCAN": 0.87, "RPBE": 0.83, "PBEsol": 0.81}, "initial-state_part_in_r²SCAN_eV": 0.8, "final-state_part_in_r²SCAN_eV": 0.07}], "in_r²SCAN": {"bader_charge_without_and_with_the_hole_e": [-1.1, -1.1], "correction_for_the_hole's_images_already_included_eV": 0.0}}, {"line": "Al 2p3/2", "atom": "Al9", "which_is": "surface Al bonded to 6 Ru and 4 Al, and to F and C of the species", "atoms_like_it_with_itself": 1, "bond_lengths_ang": {"Ru": [2.53, 2.54, 2.62, 2.63, 2.67, 2.68], "Al": [2.97, 2.98, 3.0, 3.01], "species F": [1.79], "species C": [2.13]}, "height_over_the_clean_face's_outermost_heavy_atom_ang": 0.0, "binding_energy_eV": {"r²SCAN": 72.82, "RPBE": 72.85, "PBEsol": 72.78}, "shifts": [{"from": "the substrate's own line", "eV": {"r²SCAN": 1.2, "RPBE": 1.14, "PBEsol": 1.11}, "initial-state_part_in_r²SCAN_eV": 1.01, "final-state_part_in_r²SCAN_eV": 0.19}], "in_r²SCAN": {"bader_charge_without_and_with_the_hole_e": [2.16, 1.21], "correction_for_the_hole's_images_already_included_eV": 0.0}}, {"line": "Ru 3d5/2", "atom": "Ru10", "which_is": "surface Ru bonded to 6 Al and 4 Ru, and to 2 F of the species", "atoms_like_it_with_itself": 1, "bond_lengths_ang": {"Al": [2.54, 2.54, 2.63, 2.64, 2.67, 2.67], "Ru": [2.87, 2.99, 2.99, 3.1], "species F": [2.24, 2.25]}, "height_over_the_clean_face's_outermost_heavy_atom_ang": 0.1, "binding_energy_eV": {"r²SCAN": 278.75, "RPBE": 278.75, "PBEsol": 278.76}, "shifts": [{"from": "the substrate's own line", "eV": {"r²SCAN": 0.08, "RPBE": 0.04, "PBEsol": 0.08}, "initial-state_part_in_r²SCAN_eV": 0.26, "final-state_part_in_r²SCAN_eV": -0.18}], "in_r²SCAN": {"bader_charge_without_and_with_the_hole_e": [-0.94, -0.88], "correction_for_the_hole's_images_already_included_eV": 0.0}}, {"line": "Ru 3d5/2", "atom": "Ru11", "which_is": "surface Ru bonded to 6 Al and 4 Ru, and to C of the species", "atoms_like_it_with_itself": 1, "bond_lengths_ang": {"Al": [2.52, 2.56, 2.59, 2.6, 2.63, 2.65], "Ru": [2.9, 2.94, 2.95, 2.99], "species C": [1.88]}, "height_over_the_clean_face's_outermost_heavy_atom_ang": 0.0, "binding_energy_eV": {"r²SCAN": 279.2, "RPBE": 279.2, "PBEsol": 279.17}, "shifts": [{"from": "the substrate's own line", "eV": {"r²SCAN": 0.54, "RPBE": 0.5, "PBEsol": 0.48}, "initial-state_part_in_r²SCAN_eV": 0.49, "final-state_part_in_r²SCAN_eV": 0.05}], "in_r²SCAN": {"bader_charge_without_and_with_the_hole_e": [-1.28, -1.28], "correction_for_the_hole's_images_already_included_eV": 0.0}}], "agreement_of_the_functionals": {"shifts_whose_sign_they_agree_on": 10, "shifts_whose_sign_they_disagree_on": 0, "other_shifts_within_0.1_eV_of_zero_in_one_or_more": 1, "their_mean_span": "0.15 eV, or 5% of the shifts' mean size"}, "clean_face's_top_atoms'_binding_energies_in_r²SCAN_eV": ["Ru bonded to 6 Al and 4 Ru, 0.0 Å deep: 278.53", "Al bonded to 6 Ru and 4 Al, 0.0 Å deep: 71.71", "Al bonded to 8 Ru and 6 Al, 2.1 Å deep: 71.68", "Ru bonded to 8 Al and 6 Ru, 2.1 Å deep: 278.81"], "structure": {"about": "In Å, with z along the outward normal. The atoms with lines are numbered, and the rest of the species and the slab's nearest atoms follow.", "cell_ang": [[11.907, 0.0, 0.0], [-5.954, 8.42, 0.0], [0.0, 0.0, 21.0]], "atoms": ["F1 0.00 0.00 0.00", "C2 4.21 2.91 -0.16", "C3 2.74 1.13 0.38", "C4 3.22 2.43 0.71", "F5 2.78 3.10 1.78", "F6 3.12 0.11 2.46", "C7 2.70 0.09 1.21", "Ru8 2.51 2.41 -1.33", "Al9 3.95 4.59 -1.45", "Ru10 -0.42 -1.67 -1.42", "Ru11 5.45 2.43 -1.48", "F 0.50 -3.10 0.05", "F 3.63 5.64 -0.03", "F 2.27 -1.13 0.92", "Al 1.01 -3.93 -1.42", "Al 0.91 0.49 -1.48", "Ru 2.43 6.80 -1.46", "Al 4.00 0.28 -1.48", "Al 6.95 0.41 -1.49", "Ru 5.45 4.58 -3.48", "Ru 2.49 4.60 -3.52", "Al 0.93 -1.71 -3.58", "Ru 2.45 -1.71 -1.56", "Al 3.94 2.49 -3.59", "Al -2.02 0.42 -1.58", "Al -1.97 -1.71 -3.55", "Al 7.00 2.50 -3.63", "Al 0.99 4.57 -1.52", "Al 0.99 2.50 -3.59", "Ru 5.44 0.41 -3.57", "Ru -0.51 0.41 -3.56", "Ru 8.44 2.48 -1.48", "Ru 2.47 0.37 -3.54", "Ru -0.55 2.60 -1.52"]}, "run_times": ["the ground state of a slab in VASP, in PBEsol and then RPBE and then r²SCAN (74 atoms): 1,365 s on 16 vCPUs (AMD EPYC).", "a core hole of a slab in VASP, in PBEsol and then RPBE and then r²SCAN, 11 runs (74 atoms): 965 to 1,778 s each on 16 vCPUs (AMD EPYC, Intel Xeon)."]}